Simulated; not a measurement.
{"series": "Be on Al in AlSb", "what_changes": "the dopant's concentration, and with it the shape of its ordered array", "about": "These values are gathered from the members' own records, and the series may have further members that aren't given here. A pair of members is compared in the methods that have both. The methods disagree on it if two put it in opposite orders, each by more than any stated margin, and it's otherwise too close to tell if one is within that margin. Signs are counted likewise. A percentage is null where the mean size is within the margin. Agreement between methods doesn't show that they're right.", "quantities": [{"quantity": "free electrons for each dopant, with holes negative", "methods_and_checks": ["Plane-wave PAW calculations in VASP 6.6.1 (our patched build) of ordered supercells with the undoped lattice, on r²SCAN's structures (with rVV10 in a layered host), with no spin–orbit coupling. Our own script unfolds their bands onto the host's."], "members": [{"member": "1.56% of the Al sites (2.7×10²⁰ cm⁻³)", "r²SCAN": -1.0, "TASK": -1.0, "LAK": -1.0}, {"member": "3.12% of the Al sites (5.4×10²⁰ cm⁻³)", "HSE06": -1.0, "r²SCAN": -1.0, "TASK": -1.0, "LAK": -1.0}, {"member": "6.25% of the Al sites (1.1×10²¹ cm⁻³)", "HSE06": -1.0, "r²SCAN": -1.0, "TASK": -1.0, "LAK": -1.0}], "agreement": {"margin": 0.15, "all methods": {"on_each_member's_sign": {"agree": 3, "disagree": 0}, "on_each_pair's_order": {"agree": 0, "disagree": 0, "too_close_to_tell": 3}}, "TASK against r²SCAN": {"on_each_member's_sign": {"agree": 3, "disagree": 0}, "on_each_pair's_order": {"agree": 0, "disagree": 0, "too_close_to_tell": 3}, "mean_difference": 0.0, "mean_absolute_difference_as_percent_of_the_mean_size": 0.0, "mean_absolute_difference_in_changes_between_members_as_percent_of_their_mean_size": null}, "LAK against r²SCAN": {"on_each_member's_sign": {"agree": 3, "disagree": 0}, "on_each_pair's_order": {"agree": 0, "disagree": 0, "too_close_to_tell": 3}, "mean_difference": 0.0, "mean_absolute_difference_as_percent_of_the_mean_size": 0.0, "mean_absolute_difference_in_changes_between_members_as_percent_of_their_mean_size": null}, "HSE06 against r²SCAN": {"on_each_member's_sign": {"agree": 2, "disagree": 0}, "on_each_pair's_order": {"agree": 0, "disagree": 0, "too_close_to_tell": 1}, "mean_difference": 0.0, "mean_absolute_difference_as_percent_of_the_mean_size": 0.0, "mean_absolute_difference_in_changes_between_members_as_percent_of_their_mean_size": null}}}, {"quantity": "the change in the gap between the host's band edges, at the undoped lattice, in eV", "methods_and_checks": ["Plane-wave PAW calculations in VASP 6.6.1 (our patched build) of ordered supercells with the undoped lattice, on r²SCAN's structures (with rVV10 in a layered host), with no spin–orbit coupling. Our own script unfolds their bands onto the host's. None of these functionals has the carriers' dynamical screening, which narrows a real doped crystal's gap, and only the hybrid has part of their exchange. The gap's narrowing by carriers missed our check: for Si in β-Ga₂O₃ and Zn in GaAs, HSE06 gave only about 12% of that inferred from measurements, and the meta-GGAs about 5%. For 11 isovalent dopants in tetrahedral hosts and In₂O₃, HSE06's change of gap, with the lattice free, always had the measured sign, and a median error of 0.02 eV, or 18% (15 to 34% in the meta-GGAs). It missed our check on the differences between one host's dopants. The array's shape matters. For 147 dopants in two shapes of cell, scaled to one concentration, r²SCAN's change of gap differed by a median of 0.012 eV (28% of it), and for one in ten by over 0.04 eV, or more than its own size. The edges are the host's own, at Γ and at 0.88 of the way from Γ to X, and each is the mean of any states that the dopant splits, at one k-point of the cell. Its own states, a split-off one or another valley may lie further into the gap."], "members": [{"member": "1.56% of the Al sites (2.7×10²⁰ cm⁻³)", "r²SCAN": -0.015, "TASK": -0.021, "LAK": -0.018}, {"member": "3.12% of the Al sites (5.4×10²⁰ cm⁻³)", "HSE06": -0.036, "r²SCAN": -0.018, "TASK": -0.025, "LAK": -0.022}, {"member": "6.25% of the Al sites (1.1×10²¹ cm⁻³)", "HSE06": -0.053, "r²SCAN": -0.027, "TASK": -0.038, "LAK": -0.034}], "agreement": {"margin": 0.01, "all methods": {"on_each_member's_sign": {"agree": 3, "disagree": 0}, "on_each_pair's_order": {"agree": 1, "disagree": 0, "too_close_to_tell": 2}}, "TASK against r²SCAN": {"on_each_member's_sign": {"agree": 3, "disagree": 0}, "on_each_pair's_order": {"agree": 1, "disagree": 0, "too_close_to_tell": 2}, "mean_difference": -0.008, "mean_absolute_difference_as_percent_of_the_mean_size": 40.0, "mean_absolute_difference_in_changes_between_members_as_percent_of_their_mean_size": null}, "LAK against r²SCAN": {"on_each_member's_sign": {"agree": 3, "disagree": 0}, "on_each_pair's_order": {"agree": 1, "disagree": 0, "too_close_to_tell": 2}, "mean_difference": -0.00467, "mean_absolute_difference_as_percent_of_the_mean_size": 23.3, "mean_absolute_difference_in_changes_between_members_as_percent_of_their_mean_size": null}, "HSE06 against r²SCAN": {"on_each_member's_sign": {"agree": 2, "disagree": 0}, "on_each_pair's_order": {"agree": 0, "disagree": 0, "too_close_to_tell": 1}, "mean_difference": -0.022, "mean_absolute_difference_as_percent_of_the_mean_size": 97.8, "mean_absolute_difference_in_changes_between_members_as_percent_of_their_mean_size": null}}}, {"quantity": "the change in the gap once the lattice is free, in eV", "methods_and_checks": ["Plane-wave PAW calculations in VASP 6.6.1 (our patched build) of ordered supercells with the undoped lattice, on r²SCAN's structures (with rVV10 in a layered host), with no spin–orbit coupling. Our own script unfolds their bands onto the host's. None of these functionals has the carriers' dynamical screening, which narrows a real doped crystal's gap, and only the hybrid has part of their exchange. The gap's narrowing by carriers missed our check: for Si in β-Ga₂O₃ and Zn in GaAs, HSE06 gave only about 12% of that inferred from measurements, and the meta-GGAs about 5%. For 11 isovalent dopants in tetrahedral hosts and In₂O₃, HSE06's change of gap, with the lattice free, always had the measured sign, and a median error of 0.02 eV, or 18% (15 to 34% in the meta-GGAs). It missed our check on the differences between one host's dopants. The array's shape matters. For 147 dopants in two shapes of cell, scaled to one concentration, r²SCAN's change of gap differed by a median of 0.012 eV (28% of it), and for one in ten by over 0.04 eV, or more than its own size. The edges are the host's own, at Γ and at 0.88 of the way from Γ to X, and each is the mean of any states that the dopant splits, at one k-point of the cell. Its own states, a split-off one or another valley may lie further into the gap. To that is added the undoped host's change of gap, in r²SCAN, under the strain that would free the doped cell."], "members": [{"member": "1.56% of the Al sites (2.7×10²⁰ cm⁻³)", "r²SCAN": -0.021, "TASK": -0.026, "LAK": -0.023}, {"member": "3.12% of the Al sites (5.4×10²⁰ cm⁻³)", "HSE06": -0.047, "r²SCAN": -0.029, "TASK": -0.036, "LAK": -0.033}, {"member": "6.25% of the Al sites (1.1×10²¹ cm⁻³)", "HSE06": -0.075, "r²SCAN": -0.049, "TASK": -0.06, "LAK": -0.056}], "agreement": {"margin": 0.01, "all methods": {"on_each_member's_sign": {"agree": 3, "disagree": 0}, "on_each_pair's_order": {"agree": 2, "disagree": 0, "too_close_to_tell": 1}}, "TASK against r²SCAN": {"on_each_member's_sign": {"agree": 3, "disagree": 0}, "on_each_pair's_order": {"agree": 2, "disagree": 0, "too_close_to_tell": 1}, "mean_difference": -0.00767, "mean_absolute_difference_as_percent_of_the_mean_size": 23.2, "mean_absolute_difference_in_changes_between_members_as_percent_of_their_mean_size": 21.4}, "LAK against r²SCAN": {"on_each_member's_sign": {"agree": 3, "disagree": 0}, "on_each_pair's_order": {"agree": 2, "disagree": 0, "too_close_to_tell": 1}, "mean_difference": -0.00433, "mean_absolute_difference_as_percent_of_the_mean_size": 13.1, "mean_absolute_difference_in_changes_between_members_as_percent_of_their_mean_size": 17.9}, "HSE06 against r²SCAN": {"on_each_member's_sign": {"agree": 2, "disagree": 0}, "on_each_pair's_order": {"agree": 1, "disagree": 0}, "mean_difference": -0.022, "mean_absolute_difference_as_percent_of_the_mean_size": 56.4, "mean_absolute_difference_in_changes_between_members_as_percent_of_their_mean_size": 40.0}}}, {"quantity": "the Fermi level's depth into the valence band, in eV", "methods_and_checks": ["Plane-wave PAW calculations in VASP 6.6.1 (our patched build) of ordered supercells with the undoped lattice, on r²SCAN's structures (with rVV10 in a layered host), with no spin–orbit coupling. Our own script unfolds their bands onto the host's. The rise of the absorption edge, or of the Fermi level over the valence edge, missed our check: for 10 donors in oxides and GaN, HSE06's was always above the measured one, by a median of 0.24 eV, or 82%, and the meta-GGAs' by 0.23 to 0.29 eV. It had the right order in 39 of the 41 pairs of one lab's samples that differ by over 0.05 eV. Between two shapes of cell, for 120 donors and acceptors in r²SCAN, the dopant's effect on the Fermi level differed by a median of 0.006 eV (2% of its depth), and for one in ten by over 0.04 eV (9%). Its effect on the mass differed by under 4% of the mass for nine in ten."], "members": [{"member": "1.56% of the Al sites (2.7×10²⁰ cm⁻³)", "r²SCAN": 0.11, "TASK": 0.114, "LAK": 0.114}, {"member": "3.12% of the Al sites (5.4×10²⁰ cm⁻³)", "HSE06": 0.179, "r²SCAN": 0.173, "TASK": 0.179, "LAK": 0.179}, {"member": "6.25% of the Al sites (1.1×10²¹ cm⁻³)", "HSE06": 0.28, "r²SCAN": 0.271, "TASK": 0.281, "LAK": 0.28}], "agreement": {"margin": 0.03, "all methods": {"on_each_member's_sign": {"agree": 3, "disagree": 0}, "on_each_pair's_order": {"agree": 3, "disagree": 0}}, "TASK against r²SCAN": {"on_each_member's_sign": {"agree": 3, "disagree": 0}, "on_each_pair's_order": {"agree": 3, "disagree": 0}, "mean_difference": 0.00667, "mean_absolute_difference_as_percent_of_the_mean_size": 3.6, "mean_absolute_difference_in_changes_between_members_as_percent_of_their_mean_size": 3.7}, "LAK against r²SCAN": {"on_each_member's_sign": {"agree": 3, "disagree": 0}, "on_each_pair's_order": {"agree": 3, "disagree": 0}, "mean_difference": 0.00633, "mean_absolute_difference_as_percent_of_the_mean_size": 3.4, "mean_absolute_difference_in_changes_between_members_as_percent_of_their_mean_size": 3.1}, "HSE06 against r²SCAN": {"on_each_member's_sign": {"agree": 2, "disagree": 0}, "on_each_pair's_order": {"agree": 1, "disagree": 0}, "mean_difference": 0.0075, "mean_absolute_difference_as_percent_of_the_mean_size": 3.4, "mean_absolute_difference_in_changes_between_members_as_percent_of_their_mean_size": 3.1}}}, {"quantity": "the holes' optical mass, in free electron masses", "methods_and_checks": ["Plane-wave PAW calculations in VASP 6.6.1 (our patched build) of ordered supercells with the undoped lattice, on r²SCAN's structures (with rVV10 in a layered host), with no spin–orbit coupling. Our own script unfolds their bands onto the host's. The masses missed our check against measured plasma energies: for 10 pairs of host and dopant, HSE06's median error was 32%, and the meta-GGAs' 19 to 34%. In HSE06, Mo in In₂O₃ got no mass, and counts as a miss. P in Ge was within 1%, Sn in In₂O₃ about 10% too light, C in GaAs 45% too heavy, and Nb in SrTiO₃ 65% too light. Two labs' masses for Al in ZnO themselves differ by a factor of 1.8. Between two shapes of cell, for 120 donors and acceptors in r²SCAN, the dopant's effect on the Fermi level differed by a median of 0.006 eV (2% of its depth), and for one in ten by over 0.04 eV (9%). Its effect on the mass differed by under 4% of the mass for nine in ten."], "members": [{"member": "1.56% of the Al sites (2.7×10²⁰ cm⁻³)", "r²SCAN": 0.393, "TASK": 0.389, "LAK": 0.399}, {"member": "3.12% of the Al sites (5.4×10²⁰ cm⁻³)", "HSE06": 0.403, "r²SCAN": 0.41, "TASK": 0.401, "LAK": 0.413}, {"member": "6.25% of the Al sites (1.1×10²¹ cm⁻³)", "HSE06": 0.426, "r²SCAN": 0.434, "TASK": 0.425, "LAK": 0.437}], "agreement": {"margin": 0.03, "all methods": {"on_each_member's_sign": {"agree": 3, "disagree": 0}, "on_each_pair's_order": {"agree": 1, "disagree": 0, "too_close_to_tell": 2}}, "TASK against r²SCAN": {"on_each_member's_sign": {"agree": 3, "disagree": 0}, "on_each_pair's_order": {"agree": 1, "disagree": 0, "too_close_to_tell": 2}, "mean_difference": -0.00733, "mean_absolute_difference_as_percent_of_the_mean_size": 1.8, "mean_absolute_difference_in_changes_between_members_as_percent_of_their_mean_size": null}, "LAK against r²SCAN": {"on_each_member's_sign": {"agree": 3, "disagree": 0}, "on_each_pair's_order": {"agree": 1, "disagree": 0, "too_close_to_tell": 2}, "mean_difference": 0.004, "mean_absolute_difference_as_percent_of_the_mean_size": 1.0, "mean_absolute_difference_in_changes_between_members_as_percent_of_their_mean_size": null}, "HSE06 against r²SCAN": {"on_each_member's_sign": {"agree": 2, "disagree": 0}, "on_each_pair's_order": {"agree": 0, "disagree": 0, "too_close_to_tell": 1}, "mean_difference": -0.0075, "mean_absolute_difference_as_percent_of_the_mean_size": 1.8, "mean_absolute_difference_in_changes_between_members_as_percent_of_their_mean_size": null}}}, {"quantity": "the holes' optical mass over that of the undoped host's rigid bands with as many, less one, in %", "methods_and_checks": ["Plane-wave PAW calculations in VASP 6.6.1 (our patched build) of ordered supercells with the undoped lattice, on r²SCAN's structures (with rVV10 in a layered host), with no spin–orbit coupling. Our own script unfolds their bands onto the host's. Between two shapes of cell, for 120 donors and acceptors in r²SCAN, the dopant's effect on the Fermi level differed by a median of 0.006 eV (2% of its depth), and for one in ten by over 0.04 eV (9%). Its effect on the mass differed by under 4% of the mass for nine in ten."], "members": [{"member": "1.56% of the Al sites (2.7×10²⁰ cm⁻³)", "r²SCAN": 1.0, "TASK": 1.0, "LAK": 1.0}, {"member": "3.12% of the Al sites (5.4×10²⁰ cm⁻³)", "HSE06": -1.0, "r²SCAN": 0.0, "TASK": 0.0, "LAK": 0.0}, {"member": "6.25% of the Al sites (1.1×10²¹ cm⁻³)", "HSE06": -1.0, "r²SCAN": -1.0, "TASK": -1.0, "LAK": -1.0}], "agreement": {"margin": 8.0, "all methods": {"on_each_member's_sign": {"agree": 0, "disagree": 0, "too_close_to_tell": 3}, "on_each_pair's_order": {"agree": 0, "disagree": 0, "too_close_to_tell": 3}}, "TASK against r²SCAN": {"on_each_member's_sign": {"agree": 0, "disagree": 0, "too_close_to_tell": 3}, "on_each_pair's_order": {"agree": 0, "disagree": 0, "too_close_to_tell": 3}, "mean_difference": 0.0, "mean_absolute_difference_as_percent_of_the_mean_size": null, "mean_absolute_difference_in_changes_between_members_as_percent_of_their_mean_size": null}, "LAK against r²SCAN": {"on_each_member's_sign": {"agree": 0, "disagree": 0, "too_close_to_tell": 3}, "on_each_pair's_order": {"agree": 0, "disagree": 0, "too_close_to_tell": 3}, "mean_difference": 0.0, "mean_absolute_difference_as_percent_of_the_mean_size": null, "mean_absolute_difference_in_changes_between_members_as_percent_of_their_mean_size": null}, "HSE06 against r²SCAN": {"on_each_member's_sign": {"agree": 0, "disagree": 0, "too_close_to_tell": 2}, "on_each_pair's_order": {"agree": 0, "disagree": 0, "too_close_to_tell": 1}, "mean_difference": -0.5, "mean_absolute_difference_as_percent_of_the_mean_size": null, "mean_absolute_difference_in_changes_between_members_as_percent_of_their_mean_size": null}}}, {"quantity": "the lattice's mean linear strain over the dopants' density, in Å³", "methods_and_checks": ["r²SCAN in VASP 6.6.1 (our patched build): the stress of an ordered supercell, relaxed at the undoped lattice, over the host's stiffness. Against measured lattices, for 17 dopants in Si, Ge, diamond, GaAs, GaSb and two oxides, the median error in the strain over the dopants' density was 0.25 Å³, or 9%, with every sign right, which passed our check. In those oxides, Nb's in SrTiO₃ was 1% too large, and Sn's in In₂O₃ 37% too small. It has no layered host."], "members": [{"member": "1.56% of the Al sites (2.7×10²⁰ cm⁻³)", "r²SCAN": -5.0}, {"member": "3.12% of the Al sites (5.4×10²⁰ cm⁻³)", "r²SCAN": -4.99}, {"member": "6.25% of the Al sites (1.1×10²¹ cm⁻³)", "r²SCAN": -5.0}]}]}